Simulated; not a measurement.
{"formula": "Sr2Mg2As3", "space_group": "C2/m", "property": "orbital make-up of the electronic states", "method": {"name": "r²SCAN+rVV10, with Löwdin's projections of the states", "program": "our DFT code", "known_error": "In our tests on 61 crystals, our DFT code and VASP agreed within 0.05 eV on a centre and 1 point on a share nine times in ten, but another choice of orbitals often changes a share by 10 to 60% of itself, and typically moves a centre by 0.1 eV, or by 0.3 for an early metal's d and 0.7 for a metal's p."}, "notes": ["Our DFT code projects the states on free atoms' orbitals, made orthogonal by Löwdin's method, and our own script averages over energy, so counts and shares are approximate.", "A shell's centre is the mean energy of the middle 80% of its filled states, over all its element's atoms, and its marks are the means around their 10% and 90% points. Its count includes its share of the bonds, so a formally empty shell has one too.", "Energies are from the valence-band top, and states are counted down to −17 eV. A shell may have gaps between its marks, so its centre is a mean and needn't be a level. Weight in a distant band can pull a mark far out, and the centre too.", "The shares of the highest filled and the lowest empty state are means over any states that are degenerate with them. Those within 0.3 eV can differ, since a flatter band nearby can outweigh that state.", "The rest of the states lies in shells that aren't named, such as most elements' outer s, or in no orbital, as between the atoms. Most metals' empty p shells aren't projected on, so their neighbours' counts and shares take in part of that weight.", "The empty d shell of Sr is projected on for the shares, and not for the counts.", "The d shell of Sr is wide enough to take in part of the neighbours' states, so its weight in the filled states can be too high."], "caution": "The crystal's structure or ground state is in some doubt; see the notes after the results.", "values": {"filled_shells": {"As 4s": {"electrons_per_atom": 1.8, "centre_eV": -10.34, "lower_mark_eV": -11.6, "upper_mark_eV": -8.2}, "As 4p": {"electrons_per_atom": 4.8, "centre_eV": -2.24, "lower_mark_eV": -3.9, "upper_mark_eV": -1.0}}, "shares_within_0.3_eV_of_the_valence_band_top_percent": {"As 4p": 80, "Sr 4d": 17, "the rest": 3}, "shares_within_0.3_eV_of_the_conduction_band_bottom_percent": {"Sr 4d": 40, "As 4p": 38, "As 4s": 7, "the rest": 15}, "shares_of_the_highest_filled_state_percent": {"As 4p": 86, "Sr 4d": 12, "the rest": 2}, "shares_of_the_lowest_empty_state_percent": {"Sr 4d": 53, "As 4p": 30, "As 4s": 3, "the rest": 14}}, "structure": {"cell": {"a": 16.411, "b": 4.413, "c": 12.309, "beta": 126.12}, "sites": [["Sr", "4i", 0.1134, 0, 0.4629], ["Sr", "4i", 0.2304, 0, 0.8311], ["Mg", "4i", 0.0878, 0, 0.156], ["Mg", "4i", 0.4595, 0, 0.1829], ["As", "4i", 0.1172, 0, 0.9654], ["As", "4i", 0.3463, 0, 0.6953], ["As", "4i", 0.4256, 0, 0.3782]], "relaxed_in": "r²SCAN+rVV10", "starting_structure": "a calculated one, made by putting other elements into a structure from the Materials Project or the Crystallography Open Database and relaxing it with the learned potential PET-OMat"}, "ground_state": {"method": "r²SCAN+rVV10", "program": "our DFT code", "energy_above_hull_meV_per_atom": 26, "magnetic_order": "none"}, "notes_on_the_results": {"notes": ["The remaining notes are on the crystal's structure and ground state.", "At its size, the gap in r²SCAN+rVV10 is typically 20 to 40% too narrow, by our tests, and can be under half the real one."]}, "run_times": {"this_property": ["Our DFT code, r²SCAN+rVV10 single point with density of states, 2 runs (14 atoms, 7×7×7 k-mesh, 14×14×14 k-mesh for the density of states): 2.7 to 2.8 min each on 16 vCPUs (AMD EPYC).", "Of these, the runs added for the analysis of the shells (methods run: r²SCAN+rVV10) used 45 vCPU-minutes.", "Of these, the runs added for the analysis of the band edges (methods run: r²SCAN+rVV10) used 44 vCPU-minutes.", "A calculation may also rest on runs that weren't added for it."]}}